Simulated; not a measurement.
{"formula": "SrLu2O4", "space_group": "Pnma", "property": "point defect", "of": {"defect": "Lu vacancy", "site": ["Lu", "4c", 0.0739, 0.25, 0.3883]}, "method": {"name": "r²SCAN supercell at one k-point, searched from several starting structures in PBEsol, corrected for its size, and set against HSE06's band edges", "program": "VASP 6.6.1, with our DFT code for the band edges and the permittivity, and pydefect 0.10.1 for the correction"}, "notes": ["At a charge of −1 or above, the vacancy's holes can bond the anions around it in many ways. So further starting structures brought those anions together, or moved one towards the empty site. The most promising new structures, if any, were also relaxed in r²SCAN, and count where it finds them clearly lower. A still lower one isn't ruled out.", "Only the nearest neighbours are listed, so longer bonds may be left out.", "The remaining notes are on the crystal's structure and ground state.", "The gap in r²SCAN is typically 20 to 30% too narrow, by our tests."], "caution": "Some of these results are doubtful; see the notes after them.", "values": {"stable_charges": null, "transition_levels": null, "formation_energy_with_fermi_level_at_valence_band_top_eV": null, "formation_energy_with_fermi_level_in_mid_gap_eV": null}, "structure": {"cell": {"a": 9.965, "b": 3.331, "c": 11.73}, "sites": [["Sr", "4c", 0.2462, 0.25, 0.1508], ["Lu", "4c", 0.0739, 0.25, 0.3883], ["Lu", "4c", 0.0786, 0.25, 0.8912], ["O", "4c", 0.0757, 0.25, 0.5762], ["O", "4c", 0.2902, 0.25, 0.8306], ["O", "4c", 0.3776, 0.25, 0.521], ["O", "4c", 0.4816, 0.25, 0.2832]], "relaxed_in": "r²SCAN", "starting_structure": "a calculated one from the Open Quantum Materials Database"}, "ground_state": {"method": "r²SCAN", "program": "our DFT code", "energy_above_hull_meV_per_atom": 0, "magnetic_order": "none"}, "notes_on_the_results": {"notes": ["Charges from +1 to −3 were calculated, in a supercell of 84 atoms whose images lie 10.0 Å apart. There, at one mean-value k-point, away from Γ, VASP relaxed 42 defect structures with PBEsol, and then, with r²SCAN, the best at each charge that the defect held. A relaxation stops, often at its first step in the second functional, once it is predicted to gain under 4 meV more in the first or 8 meV in the second, and that gain is counted. One that runs out of steps may have up to 50 meV left. The size correction (after Kumagai and Oba) uses a static permittivity of 15.9 to 17.7 by axis. Of two sites it is on the one that is lowest at a charge of −3, by 0.98 eV in PBEsol. Its other charges were started only there, and on another site its levels may differ.", "The band edges are HSE06's, by our DFT code, 5.3 eV apart. Aligned by the mean electrostatic potential, HSE06's valence-band top lies 0.94 eV below r²SCAN's, and its conduction-band bottom 0.30 eV above r²SCAN's, whose gap is 4.06 eV with the supercell's settings. Unless it is said below, a deep level stays put while those edges move, so its depth changes by that edge's shift.", "The defect's levels aren't settled, since r²SCAN puts Lu's 4f levels so high that they make much of the valence-band top, and would take a hole that belongs elsewhere.", "What follows is what came out all the same, and none of it is settled. As the Fermi level rises through the gap, the defect's charge goes from +1 to −2, then −3. (+1/−2) lies 0.85 eV above the valence-band top and 4.45 eV below the conduction-band bottom. It takes more than one electron at once (negative U), and there the charge 0 lies 0.54 eV higher and −1 lies 0.05 eV higher. (−2/−3) lies 1.60 eV above the valence-band top and 3.70 eV below the conduction-band bottom.", "At a charge of −3, its 6 nearest O (at first 2.21 to 2.27 Å away) move about 0.25 Å outwards. At a charge of −2, with one unpaired electron and 55% of the atoms' spin on one O, its 6 nearest O (at first 2.21 to 2.27 Å away) move about 0.25 Å outwards. At a charge of +1, one O atom nearby moves 2.0 Å, into the empty site, and then has 2 O at 1.50 Å.", "At a charge of −1 it can rearrange, but the best such structure that was found misses being stable by 0.05 eV where it comes nearest: its 6 nearest O (at first 2.21 to 2.27 Å away) move by up to 0.4 Å outwards and 0.7 Å inwards, and two O have formed a bond of 1.54 Å.", "Formation energy, not settled: 0.68 eV with the Fermi level in mid-gap (4.47 eV at the valence-band top and −7.28 eV at the conduction-band bottom), under the conditions of growth that favour the defect most, with a chemical potential, counted from the element at 0 K, of −8.09 eV for Lu, in equilibrium with O₂ gas at 1000 K and 1 bar and solid SrO from the Materials Project. Under the conditions that favour it least, it costs 7.64 eV more. Where the energy is below zero, the defect would form until it had moved the Fermi level.", "At a charge of −2 the defect can capture an electron from the conduction-band bottom, which frees 3.70 eV. Its luminescence isn't settled, since its levels aren't, so these numbers are only for information. The atoms then move, by 2.0 amu^½ Å in mass-weighted distance, and give 0.66 eV to phonons, so the emission peaks at 3.05 eV. Of that relaxation, 0.31 eV is the correction for the cell's size, mostly for the ions' polarisation beyond it. The motion and its forces are only those within the cell. By the forces that set off that motion, the phonons' mean energy is 48 meV, and so the Huang–Rhys factor is 14. That makes the band 0.42 eV wide at half its height in the cold, and 0.49 eV at 300 K. The two states' parabolas cross 3.5 eV up, which is the classical barrier to capture without light. Any error in HSE06's gap passes into these energies.", "The remaining notes are on the crystal's structure and ground state.", "Learned potentials relaxed some other structures of this formula and put them higher, and DFT didn't calculate them, so one may still be lower."], "on_the_method": {"known_error": "This sort of defect wasn't checked systematically, but donors' levels deeper than 0.1 eV were 0.4 eV from measured ones on average, and anion vacancies' 0.6 eV; formation energies were 0.5 eV off for Schottky and Frenkel pairs, nearly all in halides, and a like calculation of neutral oxygen vacancies was 0.8 eV off."}}, "run_times": {"this_property": ["Our DFT code, r²SCAN single point (28 atoms, 24 k-points): 17 s on 4 vCPUs (AMD EPYC).", "Our DFT code, HSE06 single point (28 atoms, 12 k-points): 86 s on 16 vCPUs (AMD EPYC).", "Our DFT code, r²SCAN single point with band energies (28 atoms, 48 k-points, bands at 4 k-points): 30 s on 4 vCPUs (AMD EPYC).", "Our DFT code, r²SCAN DFPT Γ-point phonons, permittivity and Born charges with their ground state (28 atoms, 24 k-points, further k-points of its own for the field's response): 2.2 min on 16 vCPUs (AMD EPYC).", "pydefect, finite-size charge corrections, 49 runs: 2 to 3 s each on 4 vCPUs, summing to 2.0 min.", "Its runs, timed or not, include those on the perfect crystal, and any on an element, but not those behind its hull of competing phases."]}}